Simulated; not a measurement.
{"formula": "SrZn2AsN", "space_group": "Cmcm", "property": "electronic permittivity and Born charges", "method": {"name": "HSE06 perturbation theory, with the ions held, on the structure from r²SCAN", "program": "dft", "known_error": "In our tests of HSE06 on 19 crystals without moments, the electronic permittivity was typically 2% from the measured one, and at worst 35% too low."}, "notes": ["The structure's stability wasn't tested in HSE06."], "caution": "Some of these results are doubtful; see the notes after them.", "structure": {"cell": {"a": 3.914, "b": 12.278, "c": 7.298}, "sites": [["Sr", "4c", 0, 0.4609, 0.25], ["Zn", "8f", 0, 0.1503, 0.0591], ["As", "4c", 0, 0.7319, 0.25], ["N", "4a", 0, 0, 0]], "relaxed_in": "r²SCAN", "starting_structure": "a calculated one from the Alexandria database"}, "values": {"electronic_permittivity": null, "refractive_index": null, "principal_refractive_indices": null, "birefringence": null, "reflectance_below_the_gap": null, "electronic_polarisability_Å3_per_formula_unit": null, "electronic_permittivity_tensor": null, "born_charges_e": null}, "ground_state": {"method": "r²SCAN", "program": "dft", "energy_above_hull_meV_per_atom": 48, "magnetic_order": "none"}, "notes_on_the_results": {"notes": ["The numbers that follow are only as calculated, and are too unsure to count as results. The response to a field didn't converge with the k-points of our usual mesh, and no finer one was run.", "Electronic permittivity ε∞, with the ions held: 10.83 along a, 8.77 along b and 12.31 along c, with a mean of 10.64. Well below the gap and above the vibrations, the mean gives a refractive index of 3.262, and the birefringence is 0.547.", "Born charges in e, as means over directions: Sr +2.60, Zn +2.42 (principal values +2.14, +2.41 and +2.69), As −3.91 (principal values −5.03, −4.46 and −2.24), N −3.52 (principal values −5.32, −2.65 and −2.59).", "Where the gap without exact exchange is narrow or closed, as it is here, HSE06's electronic permittivity can be far off.", "The remaining notes are on the crystal's structure and ground state.", "In r²SCAN, a gap as narrow as this crystal's is often half the real one, or less."]}, "run_times": {"this_property": ["HSE06 single point (10 atoms, 48 k-points): 18 s on 16 vCPUs (Intel Xeon).", "HSE06 DFPT permittivity and Born charges with their ground state (10 atoms, 48 k-points): 18 min on 16 vCPUs (Intel Xeon).", "Together these used 4.9 vCPU-hours."]}}